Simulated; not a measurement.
{"series": "Guests put into the same voids of amorphous Ru₅₀Zr₅₀, in which only the guest changes", "guest": "Na", "host": "amorphous Ru₅₀Zr₅₀", "what": "One extra Na atom, put in turn into each cell's roomiest void and the roomiest that lies 4.5 Å or more from that, and the lowest way that was found out of the place in which it comes to rest. That can be the site of a host atom, which it has pushed away. These are single hops, often uphill or with neighbours moving too, and not a path across the film.", "method": "Plane-wave PAW DFT in our DFT code, in neutral cells at the host's own lattice, with a Gaussian smearing of 0.1 eV and no vibrational terms. r²SCAN relaxed the atoms to about 0.025 eV/Å, and ran climbing-image elastic bands to 0.06, at the one k-point (¼, ¼, ¼) and without the program's default test that a top has only one unstable direction. Its energies are single points with a search for lower electronic states, on a shifted 2×2×2 mesh, with a smooth cutoff centred on 510 eV, and are extrapolated to no smearing. PBEsol and RPBE have the same structures, scaled to the host's volume in that functional, with no relaxation or search of their own, so a very low barrier can come out negative. They start from r²SCAN's state, or for a foreign guest from V to Ni afresh, with a moment on it.", "search": "The learned potential PET-MAD-S 1.6 let the guest fall, up to six times, to any lower state that it found within 2 Å or behind a barrier under 0.3 eV. It then pulled it in up to 16 directions until it rested in a well 2 Å or more away, and relaxed up to six of those paths. r²SCAN ran up to four of the lowest. From r²SCAN's start, another learned potential then made bands to up to 32 points around the guest, and r²SCAN ran up to three of the lowest. Where r²SCAN met a lower start, both searches proposed again from there, for up to six rounds in all. r²SCAN's lowest band from the last start that moves the guest 1.8 Å or more is given, with any that ends in a well preferred.", "definitions": "The solution energy is the cell's with the guest, less the host's and that of an atom of the guest's element. Where the host relaxed to a lower state once the guest was taken out, that state is the reference (host_settled_by_eV). The barrier is the path's top over its start, and the top over the element is the sum of those two. Any settling of the glass along the path counts in its top and end. An element's reference is its crystal, relaxed in each functional: body-centred cubic Na. A rate is (kT/h) exp(−barrier/kT), with that prefactor assumed, for a guest that is already at the start. It ignores the hop back, and so is no rate of diffusion. Neighbours lie within 0.45 Å of the sum of the two covalent radii. Charges and volumes are Bader's, and are null where the program warned of unstable basins at or beside the guest, and for Be, whose charges proved erratic. Moments are Hirshfeld's, and in a host that is otherwise no magnet a small one on the cell alone may be an artefact. atoms_near lists those within 3.6 Å of the guest, by their x, y and z from it in Å. band is at the one k-point, and gives each image's distance of the guest from its start in Å, and its energy in eV. Of the other bands, an unfinished one was usually stopped as too high, so its top is no saddle, and one to no well ends under 0.05 eV below its top. band's_warnings are the program's own codes. estimated_change_at_a_relaxed_volume_eV comes from the pressures and the bulk modulus, and isn't included in any value.", "lab_check": "This missed its check. In 16 scored cases in glasses of metals alone, the main method's mean barrier was on average 48% from the measured activation energy of diffusion (Hahn et al., 1987; Dörner and Mehrer, 1991; Sharma et al., 1994; Faupel et al., 2003; Rigoni et al., 2024), and too low in all, where our mark was 20%. So these single hops' barriers and rates shouldn't be taken for those of long-range diffusion. Changes between guests in one glass were off by a mean of 0.18 eV, or 65% of their measured size, and 8 of the 8 over 0.3 eV had the right sign. Ag's mean barrier in CuZr was 32% over a doubtful measurement that we had set aside beforehand. No solution energy was checked.", "known_errors": "Sites differ, so in nitrides and carbides a case's mean solution energy has a standard error of about 0.24 eV (34% of its typical size), and its mean barrier one of 0.23 eV (18%). In other hosts those are 0.16 eV (26%) and 0.18 eV (16%). A missed path leaves a barrier too high, and a missed site leaves a solution energy too high and usually its barrier too low. A settling of the glass that no run exposed counts as binding, and leaves a solution energy too low. The later rounds of the search lowered the first round's top by over 0.1 eV in 161 of 791 voids. In 5% of hops the motion across the top is chiefly the host's, so the barrier of the guest's own step may differ. In 15 cases, a search twice as hard from another seed moved 90 solution energies by a mean of 0.24 eV (31% of their mean size): 22 down and 14 up by over 0.1 eV, and at worst by 2.0. It moved 88 barriers by a mean of 0.29 eV (22% of their mean size): 22 down and 24 up by over 0.1 eV, and at worst by 2.5. It moved those 15 cases' mean barriers by a mean of 0.16 eV (12% of their mean size). Going from the one k-point to the mesh moved 1309 barriers of voids and vacancies by a mean of 0.05 eV (5% of their mean size), and a 3×3×3 mesh then moved 16 voids' barriers by a mean of 0.02 eV (1% of their mean size). VASP's r²SCAN, on the same structures, differed from 23 barriers by a mean of 0.005 eV (0.5% of their mean size). The test of a top's order left 13 voids' barriers unchanged, 12 of them in metallic glasses. Three more, in trial cells of nitrides, gave no comparison, as the repeat found a lower start. No larger cell was tried.", "the_host": {"cells": "3 periodic cells with no surface, chosen from four or five for a low energy and no strong Bragg peak, though so small a cell can be partly ordered or demixed. Learned potentials quenched them from the melt (NEP89, under 1 GPa, at about 7 and 30 K/ps; PET-MAD-S 1.6 at about 50 K/ps). The learned PET-MAD-S 1.6 annealed each briefly and kept whichever of 570 or more local disturbances, swaps of unlike atoms among them, lowered it, and r²SCAN relaxed it to about zero stress. Such a glass can still settle further, and a deposited film can be more porous, less pure or crystalline.", "atoms_in_a_cell": {"Ru": 50, "Zr": 50}, "in_r²SCAN_without_spin": {"density_g_cm3": 8.82, "one_cell's_rough_bulk_modulus_GPa": 170, "states_at_the_Fermi_level_per_eV_and_atom": 0.71}}, "over_the_voids": {"solution_energy_eV": {"count": 6, "mean": {"r²SCAN": 1.93, "PBEsol": 1.97, "RPBE": 1.94}, "r²SCAN's_range": [1.63, 2.21], "r²SCAN's_standard_error": 0.1, "methods'_agreement_beyond_0.05_eV": {"on_each_member's_sign": {"agree": 6, "disagree": 0}, "on_each_pair's_order": {"agree": 12, "disagree": 0, "too_close_to_tell": 3}}}, "barrier_eV": {"count": 6, "mean": {"r²SCAN": 1.42, "PBEsol": 1.46, "RPBE": 1.38}, "r²SCAN's_range": [0.55, 2.45], "r²SCAN's_standard_error": 0.3, "methods'_agreement_beyond_0.05_eV": {"on_each_member's_sign": {"agree": 6, "disagree": 0}, "on_each_pair's_order": {"agree": 15, "disagree": 0}}}, "top_over_the_element_eV": {"count": 6, "mean": {"r²SCAN": 3.35, "PBEsol": 3.43, "RPBE": 3.32}, "r²SCAN's_range": [2.72, 4.11], "r²SCAN's_standard_error": 0.26, "methods'_agreement_beyond_0.05_eV": {"on_each_member's_sign": {"agree": 6, "disagree": 0}, "on_each_pair's_order": {"agree": 13, "disagree": 0, "too_close_to_tell": 2}}}}, "voids": [{"cell": 1, "took_the_site_of_a_host_atom": "Ru", "solution_energy_eV": {"r²SCAN": 1.67, "PBEsol": 1.6, "RPBE": 1.64}, "barrier_eV": {"r²SCAN": 1.75, "PBEsol": 1.9, "RPBE": 1.79}, "top_over_the_element_eV": {"r²SCAN": 3.42, "PBEsol": 3.5, "RPBE": 3.42}, "end_over_start_eV": {"r²SCAN": 0.46, "PBEsol": 0.43, "RPBE": 0.45}, "log10_of_the_hop's_rate_per_s": {"100 °C": {"r²SCAN": -10.8, "PBEsol": -12.8, "RPBE": -11.2, "spread": 2.0}, "400 °C": {"r²SCAN": 0.0, "PBEsol": -1.1, "RPBE": -0.2, "spread": 1.1}}, "in_r²SCAN": {"start's_distance_from_the_void_Å": 1.6, "at_the_start": {"neighbours": {"Ru": {"count": 6, "shortest_Å": 2.71, "mean_Å": 3.06}, "Zr": {"count": 8, "shortest_Å": 2.94, "mean_Å": 3.21}}, "charge_e": 0.7, "volume_Å³": 7.6, "moment_μB": 0.0, "atoms_near": "Ru -0.24 -2.51 1.00; Ru -2.45 0.89 -0.96; Ru -0.71 2.83 0.34; Zr 0.82 2.20 -1.77; Zr 2.87 0.76 0.18; Zr 0.93 -2.27 -1.68; Ru 1.68 -0.90 2.30; Zr -2.09 -2.11 -0.77; Zr 0.61 1.65 2.54; Zr -2.72 0.05 1.53; Ru 2.55 -2.23 0.35; Ru 1.27 -0.28 -3.26"}, "host_atoms_displaced_over_1_Å_at_the_start": {"Ru": 1}, "rise_in_the_cell's_pressure_on_insertion_GPa": 1.77, "estimated_change_at_a_relaxed_volume_eV": {"solution_energy": -0.11, "barrier": -0.04}, "at_the_top": {"neighbours": {"Ru": {"count": 7, "shortest_Å": 2.57, "mean_Å": 3.02}, "Zr": {"count": 5, "shortest_Å": 2.53, "mean_Å": 3.14}}, "charge_e": 0.72, "volume_Å³": 7.5, "moment_μB": 0.0, "atoms_near": "Zr -2.26 -1.12 0.29; Ru 1.11 2.18 -0.80; Ru 1.17 0.09 -2.45; Zr 1.90 0.05 2.06; Ru 2.81 -0.03 -0.47; Ru -0.75 -1.61 -2.41; Ru -2.71 1.36 1.07; Ru -1.19 2.05 -2.20; Zr -1.41 0.27 3.14; Zr 0.51 2.77 2.01; Zr 1.87 -2.63 -1.27; Ru 0.02 -2.07 2.90"}, "moving_most_across_the_top": "the guest", "at_the_end": {"neighbours": {"Ru": {"count": 6, "shortest_Å": 2.7, "mean_Å": 2.91}, "Zr": {"count": 6, "shortest_Å": 2.91, "mean_Å": 3.11}}, "charge_e": 0.7, "volume_Å³": 7.4, "moment_μB": 0.0}, "jump_Å": 2.88, "neighbours_left_behind": 8, "other_atoms_that_moved_over_1_Å": ["Zr 3.0"], "band": [[0.0, 0.0], [0.1, 0.22], [0.4, 0.51], [1.5, 0.88], [2.3, 1.21], [2.4, 1.48], [2.5, 1.78], [2.5, 1.36], [2.6, 0.71], [2.7, 0.5], [2.9, 0.4]], "other_bands'_tops_eV": ["2.33", "2.69", "2.79 (unfinished)", "3.91 (unfinished)", "3.93 (unfinished)"], "moved_with_spin": false, "rise_in_the_cell's_pressure_from_start_to_top_GPa": 0.29}}, {"cell": 1, "solution_energy_eV": {"r²SCAN": 2.21, "PBEsol": 2.33, "RPBE": 2.21}, "barrier_eV": {"r²SCAN": 0.55, "PBEsol": 0.55, "RPBE": 0.58}, "top_over_the_element_eV": {"r²SCAN": 2.76, "PBEsol": 2.87, "RPBE": 2.79}, "end_over_start_eV": {"r²SCAN": 0.11, "PBEsol": 0.0, "RPBE": 0.1}, "log10_of_the_hop's_rate_per_s": {"100 °C": {"r²SCAN": 5.4, "PBEsol": 5.5, "RPBE": 5.1, "spread": 0.4}, "400 °C": {"r²SCAN": 9.0, "PBEsol": 9.1, "RPBE": 8.8, "spread": 0.3}}, "in_r²SCAN": {"start's_distance_from_the_void_Å": 4.2, "at_the_start": {"neighbours": {"Ru": {"count": 7, "shortest_Å": 2.6, "mean_Å": 3.09}, "Zr": {"count": 6, "shortest_Å": 2.79, "mean_Å": 3.06}}, "charge_e": 0.71, "volume_Å³": 7.5, "moment_μB": 0.0, "atoms_near": "Ru 1.99 -0.77 1.49; Ru -1.00 1.25 -2.28; Zr -1.98 -1.33 -1.45; Zr -1.56 2.48 0.06; Ru -0.82 1.28 2.52; Ru -2.92 0.18 0.58; Zr 2.80 0.98 -0.40; Zr 1.74 -2.10 -1.24; Zr -1.21 -1.26 2.65; Ru 0.28 -3.01 1.27; Zr 1.32 2.51 1.99; Ru 0.13 -1.36 -3.21; Ru 1.95 0.76 -2.89"}, "host_atoms_displaced_over_1_Å_at_the_start": {"Ru": 1, "Zr": 1}, "rise_in_the_cell's_pressure_on_insertion_GPa": 1.92, "estimated_change_at_a_relaxed_volume_eV": {"solution_energy": -0.13, "barrier": -0.01}, "at_the_top": {"neighbours": {"Ru": {"count": 3, "shortest_Å": 2.48, "mean_Å": 2.83}, "Zr": {"count": 7, "shortest_Å": 2.66, "mean_Å": 3.05}}, "charge_e": 0.68, "volume_Å³": 7.5, "moment_μB": 0.0, "atoms_near": "Ru -1.46 -1.46 -1.37; Zr 1.74 1.94 0.50; Zr -2.22 -0.57 1.57; Zr 2.14 -1.67 0.89; Zr 0.25 0.58 -2.82; Ru -0.66 2.03 1.95; Ru 1.64 -1.91 -1.85; Zr 0.75 0.14 3.14; Zr -2.85 0.71 -1.54"}, "moving_most_across_the_top": "the guest", "at_the_end": {"neighbours": {"Ru": {"count": 4, "shortest_Å": 2.78, "mean_Å": 3.15}, "Zr": {"count": 8, "shortest_Å": 2.76, "mean_Å": 3.05}}, "charge_e": 0.68, "volume_Å³": 7.6, "moment_μB": 0.0}, "jump_Å": 3.85, "neighbours_left_behind": 9, "other_atoms_that_moved_over_1_Å": ["Ru 1.4"], "band": [[0.0, 0.0], [0.5, 0.07], [0.9, 0.21], [1.4, 0.28], [1.7, 0.31], [2.0, 0.38], [2.4, 0.47], [2.9, 0.54], [3.4, 0.49], [3.8, 0.33], [3.9, 0.15]], "other_bands'_tops_eV": ["0.59", "1.20 (unfinished)", "1.49 (unfinished)", "1.62 (unfinished)"], "proposed_paths_that_gave_no_band": 2, "moved_with_spin": false, "rise_in_the_cell's_pressure_from_start_to_top_GPa": 0.07}}, {"cell": 2, "solution_energy_eV": {"r²SCAN": 1.89, "PBEsol": 1.93, "RPBE": 1.89}, "barrier_eV": {"r²SCAN": 1.13, "PBEsol": 1.14, "RPBE": 1.09}, "top_over_the_element_eV": {"r²SCAN": 3.02, "PBEsol": 3.07, "RPBE": 2.97}, "end_over_start_eV": {"r²SCAN": 0.19, "PBEsol": 0.2, "RPBE": 0.2}, "log10_of_the_hop's_rate_per_s": {"100 °C": {"r²SCAN": -2.4, "PBEsol": -2.5, "RPBE": -1.8, "spread": 0.7}, "400 °C": {"r²SCAN": 4.7, "PBEsol": 4.6, "RPBE": 5.0, "spread": 0.4}}, "in_r²SCAN": {"start's_distance_from_the_void_Å": 1.3, "at_the_start": {"neighbours": {"Ru": {"count": 4, "shortest_Å": 2.78, "mean_Å": 2.92}, "Zr": {"count": 8, "shortest_Å": 2.79, "mean_Å": 3.16}}, "charge_e": 0.69, "volume_Å³": 7.7, "moment_μB": 0.0, "atoms_near": "Ru -1.07 2.52 0.43; Zr -1.81 0.10 2.13; Ru -0.96 -0.81 -2.54; Ru -2.30 -1.64 -0.58; Zr 2.04 0.17 -2.04; Zr 0.68 -2.83 -0.01; Zr 2.72 -0.58 1.51; Ru 0.41 -1.57 2.76; Zr 1.51 2.88 -0.05; Zr -0.63 1.91 -2.61; Zr 0.51 1.80 2.82; Zr -3.45 0.76 -0.42"}, "host_atoms_displaced_over_1_Å_at_the_start": {"Ru": 1}, "rise_in_the_cell's_pressure_on_insertion_GPa": 2.08, "estimated_change_at_a_relaxed_volume_eV": {"solution_energy": -0.14, "barrier": 0.0}, "at_the_top": {"neighbours": {"Ru": {"count": 4, "shortest_Å": 2.56, "mean_Å": 3.08}, "Zr": {"count": 7, "shortest_Å": 2.65, "mean_Å": 3.03}}, "charge_e": 0.68, "volume_Å³": 7.6, "moment_μB": 0.0, "atoms_near": "Ru -2.28 0.83 -0.83; Zr 1.17 -0.07 -2.38; Zr 2.03 -1.07 1.37; Zr -0.15 1.41 2.65; Zr -2.48 -0.33 1.67; Zr -0.15 -3.01 -0.23; Zr -0.64 2.96 -0.13; Ru -0.32 -1.89 2.51; Ru 2.38 1.80 1.24; Ru -1.73 -1.02 -2.73"}, "moving_most_across_the_top": "the guest", "at_the_end": {"neighbours": {"Ru": {"count": 4, "shortest_Å": 2.61, "mean_Å": 2.88}, "Zr": {"count": 8, "shortest_Å": 2.73, "mean_Å": 3.18}}, "charge_e": 0.68, "volume_Å³": 7.5, "moment_μB": 0.0}, "jump_Å": 2.38, "neighbours_left_behind": 5, "other_atoms_that_moved_over_1_Å": ["Zr 2.0", "Ru 1.8", "Zr 1.1"], "band": [[0.0, 0.0], [0.2, 0.2], [0.4, 0.71], [0.5, 0.99], [0.5, 1.12], [0.9, 1.21], [1.3, 1.06], [1.9, 0.72], [2.2, 0.6], [2.3, 0.42], [2.4, 0.28]], "other_bands'_tops_eV": ["1.29", "1.40", "1.39 (unfinished)", "2.44 (unfinished)", "2.75 (unfinished)"], "moved_with_spin": false, "rise_in_the_cell's_pressure_from_start_to_top_GPa": 0.0}}, {"cell": 2, "took_the_site_of_a_host_atom": "Zr", "solution_energy_eV": {"r²SCAN": 1.63, "PBEsol": 1.71, "RPBE": 1.61}, "barrier_eV": {"r²SCAN": 2.45, "PBEsol": 2.46, "RPBE": 2.28}, "top_over_the_element_eV": {"r²SCAN": 4.07, "PBEsol": 4.17, "RPBE": 3.89}, "end_over_start_eV": {"r²SCAN": 1.23, "PBEsol": 1.25, "RPBE": 1.07}, "log10_of_the_hop's_rate_per_s": {"100 °C": {"r²SCAN": -20.1, "PBEsol": -20.3, "RPBE": -17.9, "spread": 2.4}, "400 °C": {"r²SCAN": -5.2, "PBEsol": -5.3, "RPBE": -3.9, "spread": 1.4}}, "in_r²SCAN": {"start's_distance_from_the_void_Å": 1.8, "at_the_start": {"neighbours": {"Ru": {"count": 6, "shortest_Å": 3.02, "mean_Å": 3.18}, "Zr": {"count": 9, "shortest_Å": 2.86, "mean_Å": 3.28}}, "charge_e": 0.72, "volume_Å³": 8.0, "moment_μB": 0.0, "atoms_near": "Zr 1.80 -1.79 1.31; Zr -0.96 0.07 -2.78; Zr -2.22 1.54 1.23; Ru 1.01 -2.10 -1.92; Ru -0.21 -1.01 2.89; Zr 2.52 1.82 -0.31; Ru 0.57 2.82 1.31; Zr -2.00 -2.13 1.26; Ru 1.59 0.89 -2.62; Zr -0.17 2.86 -1.58; Ru -3.24 -0.32 -0.38; Ru -0.47 1.46 3.01"}, "host_atoms_displaced_over_1_Å_at_the_start": {"Ru": 1, "Zr": 2}, "rise_in_the_cell's_pressure_on_insertion_GPa": 1.99, "estimated_change_at_a_relaxed_volume_eV": {"solution_energy": -0.13, "barrier": -0.18}, "at_the_top": {"neighbours": {"Ru": {"count": 5, "shortest_Å": 2.7, "mean_Å": 3.11}, "Zr": {"count": 7, "shortest_Å": 2.75, "mean_Å": 3.14}}, "charge_e": 0.7, "volume_Å³": 8.0, "moment_μB": 0.0, "atoms_near": "Ru -2.18 1.36 0.84; Zr -0.78 -0.62 2.56; Zr 1.51 -1.67 -1.61; Zr 0.53 1.69 -2.13; Ru 1.16 -2.33 1.49; Zr 2.61 -0.21 1.80; Ru 3.04 0.38 -1.10; Ru -1.10 -3.05 0.45; Ru -2.00 -1.56 -2.10; Zr -3.20 -0.81 0.22; Zr -2.32 1.11 -2.25; Ru 0.04 -0.77 -3.49"}, "moving_most_across_the_top": "the guest", "at_the_end": {"neighbours": {"Ru": {"count": 5, "shortest_Å": 2.78, "mean_Å": 2.91}, "Zr": {"count": 9, "shortest_Å": 2.75, "mean_Å": 3.27}}, "charge_e": 0.71, "volume_Å³": 7.5, "moment_μB": 0.0}, "jump_Å": 3.73, "neighbours_left_behind": 10, "other_atoms_that_moved_over_1_Å": ["Zr 2.2", "Zr 1.9", "Ru 1.5", "Ru 1.4", "Ru 1.2", "Zr 1.1"], "band": [[0.0, 0.0], [0.1, 0.1], [0.2, 0.81], [0.2, 1.24], [0.3, 1.45], [1.2, 2.19], [2.3, 2.55], [3.0, 2.37], [3.4, 1.96], [3.5, 1.38], [3.7, 1.31]], "other_bands'_tops_eV": ["3.06", "2.83 (unfinished)", "3.41 (unfinished)", "3.68 (unfinished)"], "moved_with_spin": false, "rise_in_the_cell's_pressure_from_start_to_top_GPa": 1.05}}, {"cell": 3, "took_the_site_of_a_host_atom": "Ru", "solution_energy_eV": {"r²SCAN": 2.21, "PBEsol": 2.14, "RPBE": 2.18}, "barrier_eV": {"r²SCAN": 1.91, "PBEsol": 2.09, "RPBE": 1.92}, "top_over_the_element_eV": {"r²SCAN": 4.11, "PBEsol": 4.23, "RPBE": 4.1}, "end_over_start_eV": {"r²SCAN": 0.64, "PBEsol": 0.42, "RPBE": 0.62}, "log10_of_the_hop's_rate_per_s": {"100 °C": {"r²SCAN": -12.9, "PBEsol": -15.3, "RPBE": -13.0, "spread": 2.4}, "400 °C": {"r²SCAN": -1.1, "PBEsol": -2.5, "RPBE": -1.2, "spread": 1.4}}, "in_r²SCAN": {"start's_distance_from_the_void_Å": 4.0, "at_the_start": {"neighbours": {"Ru": {"count": 5, "shortest_Å": 2.73, "mean_Å": 2.85}, "Zr": {"count": 7, "shortest_Å": 2.89, "mean_Å": 3.21}}, "charge_e": 0.71, "volume_Å³": 7.6, "moment_μB": 0.0, "atoms_near": "Ru -2.48 -0.64 -0.95; Ru 2.48 -0.89 0.95; Ru 0.50 1.59 2.36; Zr -0.05 -1.69 2.35; Ru -0.63 -2.12 -1.89; Ru -2.14 1.99 -0.14; Zr -1.01 0.84 -2.67; Zr 0.16 3.09 -0.13; Zr 2.16 -1.51 -1.65; Zr 2.70 1.60 0.41; Zr -2.69 -0.12 2.07"}, "host_atoms_displaced_over_1_Å_at_the_start": {"Ru": 3, "Zr": 1}, "rise_in_the_cell's_pressure_on_insertion_GPa": 1.53, "estimated_change_at_a_relaxed_volume_eV": {"solution_energy": -0.08, "barrier": -0.05}, "at_the_top": {"neighbours": {"Ru": {"count": 5, "shortest_Å": 2.86, "mean_Å": 3.07}, "Zr": {"count": 7, "shortest_Å": 2.58, "mean_Å": 3.18}}, "charge_e": 0.72, "volume_Å³": 7.8, "moment_μB": 0.0, "atoms_near": "Zr -0.31 0.57 2.50; Zr -0.71 0.36 -2.52; Ru 2.83 0.13 0.41; Ru 1.48 -1.85 -1.66; Ru 1.77 1.02 -2.22; Zr -0.52 -2.99 -0.28; Ru -0.31 -2.13 2.30; Zr 1.39 2.87 -0.43; Zr 2.38 -2.35 0.79; Ru -2.41 2.06 -1.32"}, "moving_most_across_the_top": "the guest", "at_the_end": {"neighbours": {"Ru": {"count": 7, "shortest_Å": 2.75, "mean_Å": 3.16}, "Zr": {"count": 7, "shortest_Å": 2.78, "mean_Å": 3.03}}, "charge_e": 0.71, "volume_Å³": 7.5, "moment_μB": 0.0}, "jump_Å": 4.47, "neighbours_left_behind": 10, "other_atoms_that_moved_over_1_Å": ["Ru 2.3", "Ru 2.3", "Zr 2.1", "Ru 1.2", "Zr 1.1"], "band": [[0.0, 0.0], [0.6, 0.23], [1.5, 0.56], [2.0, 0.8], [2.7, 1.07], [2.4, 1.1], [3.4, 1.98], [4.3, 1.36], [4.7, 1.13], [4.7, 1.43], [4.5, 0.79]], "moved_with_spin": false, "rise_in_the_cell's_pressure_from_start_to_top_GPa": 0.39}}, {"cell": 3, "solution_energy_eV": {"r²SCAN": 2.0, "PBEsol": 2.12, "RPBE": 2.13}, "barrier_eV": {"r²SCAN": 0.72, "PBEsol": 0.61, "RPBE": 0.63}, "top_over_the_element_eV": {"r²SCAN": 2.72, "PBEsol": 2.74, "RPBE": 2.76}, "end_over_start_eV": {"r²SCAN": 0.43, "PBEsol": 0.31, "RPBE": 0.36}, "log10_of_the_hop's_rate_per_s": {"100 °C": {"r²SCAN": 3.2, "PBEsol": 4.6, "RPBE": 4.3, "spread": 1.4}, "400 °C": {"r²SCAN": 7.8, "PBEsol": 8.6, "RPBE": 8.4, "spread": 0.8}}, "in_r²SCAN": {"start's_distance_from_the_void_Å": 0.4, "at_the_start": {"neighbours": {"Ru": {"count": 5, "shortest_Å": 2.58, "mean_Å": 3.12}, "Zr": {"count": 8, "shortest_Å": 2.61, "mean_Å": 3.14}}, "charge_e": 0.69, "volume_Å³": 7.4, "moment_μB": 0.0, "atoms_near": "Ru -1.18 -2.19 0.67; Zr 2.09 1.51 -0.41; Ru -2.66 -0.25 -0.55; Zr -0.71 -0.25 -2.69; Zr 0.96 -1.47 2.32; Zr -0.52 1.80 2.26; Zr -1.64 2.46 -0.82; Ru 1.94 1.37 2.18; Zr 0.59 -2.95 -1.19; Ru 2.20 -1.35 -2.40; Ru 0.41 2.16 -2.79"}, "host_atoms_displaced_over_1_Å_at_the_start": {}, "rise_in_the_cell's_pressure_on_insertion_GPa": 1.54, "estimated_change_at_a_relaxed_volume_eV": {"solution_energy": -0.08, "barrier": 0.0}, "at_the_top": {"neighbours": {"Ru": {"count": 5, "shortest_Å": 2.68, "mean_Å": 3.07}, "Zr": {"count": 6, "shortest_Å": 2.7, "mean_Å": 2.95}}, "charge_e": 0.69, "volume_Å³": 7.5, "moment_μB": 0.0, "atoms_near": "Ru -2.19 1.45 0.55; Zr 1.43 -1.79 -1.44; Zr 2.18 0.61 1.58; Zr -0.98 -1.62 2.04; Ru 2.01 1.66 -1.01; Zr -0.46 2.39 -1.41; Zr -2.71 -0.77 -0.87; Ru -0.58 -3.04 -0.19; Ru 1.77 -2.12 1.85; Ru -0.87 -1.99 -2.70"}, "moving_most_across_the_top": "the guest", "at_the_end": {"neighbours": {"Ru": {"count": 4, "shortest_Å": 2.6, "mean_Å": 2.9}, "Zr": {"count": 7, "shortest_Å": 2.64, "mean_Å": 3.13}}, "charge_e": 0.67, "volume_Å³": 7.5, "moment_μB": 0.0}, "jump_Å": 4.83, "neighbours_left_behind": 11, "other_atoms_that_moved_over_1_Å": ["Zr 1.1"], "band": [[0.0, 0.0], [0.5, 0.13], [1.3, 0.3], [1.8, 0.58], [2.7, 0.61], [3.3, 0.79], [3.9, 0.71], [4.2, 0.54], [4.3, 0.4], [4.6, 0.34], [4.8, 0.28]], "other_bands'_tops_eV": ["1.34 (unfinished)", "1.77 (unfinished)", "2.45 (unfinished)", "2.51 (unfinished)"], "moved_with_spin": false, "rise_in_the_cell's_pressure_from_start_to_top_GPa": 0.02}}], "run_times": ["a search for paths on the learned potential PET-MAD-S 1.6 (101 atoms): 3,152 s on 16 vCPUs (AMD EPYC).", "r²SCAN relaxations and elastic bands in our DFT code, for a guest in a void, 11 runs (101 atoms): 55 to 107 s each on one H100.", "searches for saddles and their ends with a learned potential, and not DFT, 6 runs (101 atoms): 10 to 97 s each on one shared H100.", "searches for lower electronic states, and single points in r²SCAN, PBEsol and RPBE, in our DFT code, 7 runs (100 to 101 atoms): 48 to 128 s each on one H100.", "r²SCAN relaxation of an element's crystal in our DFT code (1 atoms): 8 s on 8 vCPUs (AMD EPYC).", "PBEsol relaxation of an element's crystal in our DFT code (1 atoms): 6 s on 8 vCPUs (AMD EPYC).", "RPBE relaxation of an element's crystal in our DFT code (1 atoms): 7 s on 8 vCPUs (AMD EPYC).", "searches for lower electronic states, and single points in r²SCAN, PBEsol and RPBE, in our DFT code, 2 runs (100 atoms): 42 to 43 s each on one H200."]}